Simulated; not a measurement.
{"material": "amorphous Ta₀.₉Lu₀.₁O₂.₄ on GaN", "family": "amorphous insulators on GaN and silicon carbide", "design": {"channel": "GaN", "host": "Ta", "guest": "Lu", "share": 0.1, "nitrogen": 0}, "what": "one periodic stack of amorphous Ta₀.₉Lu₀.₁O₂.₄ and GaN(0001), with two interfaces", "formula": "Ga120Lu3Ta27H18N120O81", "method": "Quenched from the melt with the learned potential PET-MAD, and partly relaxed in r²SCAN with the channel's inner planes held. The barriers use this stack's line-up, HSE06 edges for the channel, and dielectric-dependent PBE0 edges for the vibrating glass. The channel is two mirrored halves, whose backs are capped with hydrogen and face each other across a gap.", "check_against_measurements": {"summary": "Barriers for holes were compared with 18 photoemission values from three groups, mostly of simple oxides on GaN. A change of insulator within one group's values was 0.63 eV off, against 1.03 eV for predicting no change, but among the metal oxides alone it was hardly better than predicting no change. Barriers for electrons failed the same check (1.6 eV off, no better than no change), and oxynitrides, the interface's own dipole and the other properties are unchecked.", "properties": {"barrier for holes": {"bar": "missed, with an error in a change of 0.63 eV, where 0.5 was allowed and predicting no change gives 1.03", "least_change_taken_as_resolved": "0.65 eV"}}, "failed": {"barrier for electrons": "an error in a change of 1.63 eV, against a bar of 0.50 and 1.60 for predicting no change"}}, "known_limit": "Against 12 measured cases on GaN and SiC, ten of this method's conduction edges were within about 0.8 eV, as often high as low. MgO's was about 3 eV too low, and that of an oxide of Al and Ti 1.5 eV too high. So a change in the barrier for electrons between insulators was no better than predicting none.", "caveats": ["By our own rule, a cell is partly crystallised if its cations' strongest Bragg peak is over half a perfect crystal's. Glassy ones have 0.15 to 0.4 of it, and some lie between.", "The hybrid's gaps of these glasses can miss those of real films by about 2 eV either way. Silica's is 9.9 eV against a measured 8.9 (Afanas'ev and Stesmans, 2000), and MgO's barriers on GaN are 2.3 eV for holes and 0.1 for electrons, against a measured 1.2 and 2.8 (Supardan and colleagues, 2019)."], "against_photoemission": "This very pair wasn't compared. In the check's Ta₂O₅ on GaN, the insulator's conduction edge over the channel's valence edge is 0.78 eV above one group's measured value, and the barrier for holes is 0.44 eV above one group's measured value. This design may miss by another amount.", "quench_ps": 13.8, "partly_crystallised": false, "strongest_bragg_peak_of_the_cations": 0.254, "barriers_ev": {"electrons": 1.11, "holes": 1.384}, "r2scan_gap_at_one_k_point_ev": 2.389, "largest_force_left_ev_angstrom": 0.068, "structure_from_learned_potential": {"lattice_angstrom": [[9.567, 5.524, 0.0], [-9.567, 5.524, 0.0], [0.0, 0.0, 46.81]], "sites_fractional": [["Ga", 0.9972, 0.4987, 0.5992], ["Ga", 0.1738, 0.8373, 0.6025], ["Ga", 0.9994, 0.0001, 0.5988], ["Ga", 0.1665, 0.3338, 0.5981], ["Ga", 0.3324, 0.665, 0.5986], ["Ga", 0.3322, 0.1676, 0.5968], ["Ga", 0.4985, 0.4966, 0.6], ["Ga", 0.6618, 0.828, 0.6012], ["Ga", 0.5009, 0.9976, 0.5979], ["Ga", 0.6625, 0.3292, 0.5981], ["Ga", 0.8315, 0.667, 0.5975], ["Ga", 0.83, 0.1624, 0.598], ["N", 0.164, 0.6676, 0.5865], ["N", 0.3343, 0.0001, 0.5855], ["N", 0.1641, 0.1668, 0.5847], ["N", 0.3332, 0.4984, 0.5855], ["N", 0.4974, 0.8301, 0.5851], ["N", 0.5004, 0.3334, 0.5843], ["N", 0.6642, 0.6633, 0.5852], ["N", 0.8296, 0.9945, 0.5857], ["N", 0.6661, 0.165, 0.5852], ["N", 0.8313, 0.4979, 0.5854], ["N", 0.0045, 0.8344, 0.5874], ["N", 0.9975, 0.3325, 0.5854], ["Ga", 0.1663, 0.6674, 0.5445], ["Ga", 0.3331, 0.9993, 0.5439], ["Ga", 0.1662, 0.1668, 0.5434], ["Ga", 0.3339, 0.4998, 0.5439], ["Ga", 0.5001, 0.8326, 0.5439], ["Ga", 0.5005, 0.3342, 0.5434], ["Ga", 0.6657, 0.6662, 0.544], ["Ga", 0.8322, 0.9984, 0.5441], ["Ga", 0.6666, 0.1666, 0.5435], ["Ga", 0.8332, 0.4996, 0.5438], ["Ga", 0.0017, 0.8338, 0.5446], ["Ga", 0.9997, 0.3335, 0.5438], ["N", 0.0, 0.5, 0.5302], ["N", 0.1667, 0.8333, 0.5302], ["N", 0.0, 0.0, 0.5302], ["N", 0.1667, 0.3333, 0.5302], ["N", 0.3333, 0.6667, 0.5302], ["N", 0.3333, 0.1667, 0.5302], ["N", 0.5, 0.5, 0.5302], ["N", 0.6667, 0.8333, 0.5302], ["N", 0.5, 0.0, 0.5302], ["N", 0.6667, 0.3333, 0.5302], ["N", 0.8333, 0.6667, 0.5302], ["N", 0.8333, 0.1667, 0.5302], ["Ga", 0.0, 0.5, 0.4884], ["Ga", 0.1667, 0.8333, 0.4884], ["Ga", 0.0, 0.0, 0.4884], ["Ga", 0.1667, 0.3333, 0.4884], ["Ga", 0.3333, 0.6667, 0.4884], ["Ga", 0.3333, 0.1667, 0.4884], ["Ga", 0.5, 0.5, 0.4884], ["Ga", 0.6667, 0.8333, 0.4884], ["Ga", 0.5, 0.0, 0.4884], ["Ga", 0.6667, 0.3333, 0.4884], ["Ga", 0.8333, 0.6667, 0.4884], ["Ga", 0.8333, 0.1667, 0.4884], ["N", 0.1667, 0.6667, 0.4748], ["N", 0.3333, 1.0, 0.4748], ["N", 0.1667, 0.1667, 0.4748], ["N", 0.3333, 0.5, 0.4748], ["N", 0.5, 0.8333, 0.4748], ["N", 0.5, 0.3333, 0.4748], ["N", 0.6667, 0.6667, 0.4748], ["N", 0.8333, 1.0, 0.4748], ["N", 0.6667, 0.1667, 0.4748], ["N", 0.8333, 0.5, 0.4748], ["N", 0.0, 0.8333, 0.4748], ["N", 1.0, 0.3333, 0.4748], ["Ga", 0.1667, 0.6667, 0.4329], ["Ga", 0.3333, 1.0, 0.4329], ["Ga", 0.1667, 0.1667, 0.4329], ["Ga", 0.3333, 0.5, 0.4329], ["Ga", 0.5, 0.8333, 0.4329], ["Ga", 0.5, 0.3333, 0.4329], ["Ga", 0.6667, 0.6667, 0.4329], ["Ga", 0.8333, 1.0, 0.4329], ["Ga", 0.6667, 0.1667, 0.4329], ["Ga", 0.8333, 0.5, 0.4329], ["Ga", 0.0, 0.8333, 0.4329], ["Ga", 1.0, 0.3333, 0.4329], ["N", 0.0, 0.5, 0.4193], ["N", 0.1667, 0.8333, 0.4193], ["N", 0.0, 0.0, 0.4193], ["N", 0.1667, 0.3333, 0.4193], ["N", 0.3333, 0.6667, 0.4193], ["N", 0.3333, 0.1667, 0.4193], ["N", 0.5, 0.5, 0.4193], ["N", 0.6667, 0.8333, 0.4193], ["N", 0.5, 0.0, 0.4193], ["N", 0.6667, 0.3333, 0.4193], ["N", 0.8333, 0.6667, 0.4193], ["N", 0.8333, 0.1667, 0.4193], ["Ga", 0.0, 0.5, 0.3775], ["Ga", 0.1667, 0.8333, 0.3775], ["Ga", 0.0, 0.0, 0.3775], ["Ga", 0.1667, 0.3333, 0.3775], ["Ga", 0.3333, 0.6667, 0.3775], ["Ga", 0.3333, 0.1667, 0.3775], ["Ga", 0.5, 0.5, 0.3775], ["Ga", 0.6667, 0.8333, 0.3775], ["Ga", 0.5, 0.0, 0.3775], ["Ga", 0.6667, 0.3333, 0.3775], ["Ga", 0.8333, 0.6667, 0.3775], ["Ga", 0.8333, 0.1667, 0.3775], ["N", 0.1667, 0.6667, 0.3638], ["N", 0.3333, 1.0, 0.3638], ["N", 0.1667, 0.1667, 0.3638], ["N", 0.3333, 0.5, 0.3638], ["N", 0.5, 0.8333, 0.3638], ["N", 0.5, 0.3333, 0.3638], ["N", 0.6667, 0.6667, 0.3638], ["N", 0.8333, 1.0, 0.3638], ["N", 0.6667, 0.1667, 0.3638], ["N", 0.8333, 0.5, 0.3638], ["N", 0.0, 0.8333, 0.3638], ["N", 1.0, 0.3333, 0.3638], ["H", 0.3333, 1.0, 0.342], ["H", 0.1667, 0.1667, 0.342], ["H", 0.3333, 0.5, 0.342], ["H", 0.5, 0.8333, 0.342], ["H", 0.6667, 0.6667, 0.342], ["H", 0.6667, 0.1667, 0.342], ["H", 0.8333, 0.5, 0.342], ["H", 0.0, 0.8333, 0.342], ["H", 1.0, 0.3333, 0.342], ["Ga", 0.0061, 0.5072, 0.9998], ["Ga", 0.1663, 0.8338, 0.0], ["Ga", 0.0014, 0.9988, 0.9986], ["Ga", 0.1692, 0.3351, 0.0011], ["Ga", 0.3361, 0.6715, 0.9988], ["Ga", 0.3351, 0.1706, 0.9996], ["Ga", 0.5016, 0.506, 0.0038], ["Ga", 0.6659, 0.835, 0.9993], ["Ga", 0.5025, 0.0018, 0.9988], ["Ga", 0.6672, 0.3354, 0.0014], ["Ga", 0.834, 0.6663, 0.0021], ["Ga", 0.8312, 0.1686, 0.0001], ["N", 0.1709, 0.6711, 0.0142], ["N", 0.3352, 0.0028, 0.012], ["N", 0.1659, 0.1656, 0.0135], ["N", 0.3316, 0.5047, 0.0147], ["N", 0.5009, 0.8365, 0.0138], ["N", 0.5009, 0.3364, 0.0146], ["N", 0.6701, 0.6722, 0.0144], ["N", 0.8352, 0.0018, 0.0123], ["N", 0.6648, 0.1666, 0.0144], ["N", 0.8363, 0.5, 0.0139], ["N", 0.0012, 0.8347, 0.0144], ["N", 0.0009, 0.3357, 0.0132], ["Ga", 0.1676, 0.6673, 0.0554], ["Ga", 0.334, 0.0003, 0.0547], ["Ga", 0.1663, 0.166, 0.0552], ["Ga", 0.3323, 0.5011, 0.0559], ["Ga", 0.4998, 0.8337, 0.0551], ["Ga", 0.4999, 0.333, 0.0559], ["Ga", 0.6676, 0.6683, 0.056], ["Ga", 0.8339, 0.0002, 0.0546], ["Ga", 0.6662, 0.1659, 0.0556], ["Ga", 0.8342, 0.4997, 0.0556], ["Ga", 0.0008, 0.8342, 0.0556], ["Ga", 0.0, 0.3338, 0.0551], ["N", 0.0, 0.5, 0.0692], ["N", 0.1667, 0.8333, 0.0692], ["N", 0.0, 0.0, 0.0692], ["N", 0.1667, 0.3333, 0.0692], ["N", 0.3333, 0.6667, 0.0692], ["N", 0.3333, 0.1667, 0.0692], ["N", 0.5, 0.5, 0.0692], ["N", 0.6667, 0.8333, 0.0692], ["N", 0.5, 0.0, 0.0692], ["N", 0.6667, 0.3333, 0.0692], ["N", 0.8333, 0.6667, 0.0692], ["N", 0.8333, 0.1667, 0.0692], ["Ga", 0.0, 0.5, 0.111], ["Ga", 0.1667, 0.8333, 0.111], ["Ga", 0.0, 0.0, 0.111], ["Ga", 0.1667, 0.3333, 0.111], ["Ga", 0.3333, 0.6667, 0.111], ["Ga", 0.3333, 0.1667, 0.111], ["Ga", 0.5, 0.5, 0.111], ["Ga", 0.6667, 0.8333, 0.111], ["Ga", 0.5, 0.0, 0.111], ["Ga", 0.6667, 0.3333, 0.111], ["Ga", 0.8333, 0.6667, 0.111], ["Ga", 0.8333, 0.1667, 0.111], ["N", 0.1667, 0.6667, 0.1246], ["N", 0.3333, 1.0, 0.1246], ["N", 0.1667, 0.1667, 0.1246], ["N", 0.3333, 0.5, 0.1246], ["N", 0.5, 0.8333, 0.1246], ["N", 0.5, 0.3333, 0.1246], ["N", 0.6667, 0.6667, 0.1246], ["N", 0.8333, 1.0, 0.1246], ["N", 0.6667, 0.1667, 0.1246], ["N", 0.8333, 0.5, 0.1246], ["N", 0.0, 0.8333, 0.1246], ["N", 1.0, 0.3333, 0.1246], ["Ga", 0.1667, 0.6667, 0.1664], ["Ga", 0.3333, 1.0, 0.1664], ["Ga", 0.1667, 0.1667, 0.1664], ["Ga", 0.3333, 0.5, 0.1664], ["Ga", 0.5, 0.8333, 0.1664], ["Ga", 0.5, 0.3333, 0.1664], ["Ga", 0.6667, 0.6667, 0.1664], ["Ga", 0.8333, 1.0, 0.1664], ["Ga", 0.6667, 0.1667, 0.1664], ["Ga", 0.8333, 0.5, 0.1664], ["Ga", 0.0, 0.8333, 0.1664], ["Ga", 1.0, 0.3333, 0.1664], ["N", 0.0, 0.5, 0.1801], ["N", 0.1667, 0.8333, 0.1801], ["N", 0.0, 0.0, 0.1801], ["N", 0.1667, 0.3333, 0.1801], ["N", 0.3333, 0.6667, 0.1801], ["N", 0.3333, 0.1667, 0.1801], ["N", 0.5, 0.5, 0.1801], ["N", 0.6667, 0.8333, 0.1801], ["N", 0.5, 0.0, 0.1801], ["N", 0.6667, 0.3333, 0.1801], ["N", 0.8333, 0.6667, 0.1801], ["N", 0.8333, 0.1667, 0.1801], ["Ga", 0.0, 0.5, 0.2219], ["Ga", 0.1667, 0.8333, 0.2219], ["Ga", 0.0, 0.0, 0.2219], ["Ga", 0.1667, 0.3333, 0.2219], ["Ga", 0.3333, 0.6667, 0.2219], ["Ga", 0.3333, 0.1667, 0.2219], ["Ga", 0.5, 0.5, 0.2219], ["Ga", 0.6667, 0.8333, 0.2219], ["Ga", 0.5, 0.0, 0.2219], ["Ga", 0.6667, 0.3333, 0.2219], ["Ga", 0.8333, 0.6667, 0.2219], ["Ga", 0.8333, 0.1667, 0.2219], ["N", 0.1667, 0.6667, 0.2356], ["N", 0.3333, 1.0, 0.2356], ["N", 0.1667, 0.1667, 0.2356], ["N", 0.3333, 0.5, 0.2356], ["N", 0.5, 0.8333, 0.2356], ["N", 0.5, 0.3333, 0.2356], ["N", 0.6667, 0.6667, 0.2356], ["N", 0.8333, 1.0, 0.2356], ["N", 0.6667, 0.1667, 0.2356], ["N", 0.8333, 0.5, 0.2356], ["N", 0.0, 0.8333, 0.2356], ["N", 1.0, 0.3333, 0.2356], ["H", 0.3333, 1.0, 0.2574], ["H", 0.1667, 0.1667, 0.2574], ["H", 0.3333, 0.5, 0.2574], ["H", 0.5, 0.8333, 0.2574], ["H", 0.6667, 0.6667, 0.2574], ["H", 0.6667, 0.1667, 0.2574], ["H", 0.8333, 0.5, 0.2574], ["H", 0.0, 0.8333, 0.2574], ["H", 1.0, 0.3333, 0.2574], ["O", 0.9768, 0.4916, 0.6396], ["O", 0.8247, 0.2871, 0.9132], ["Ta", 0.8222, 0.716, 0.772], ["Ta", 0.47, 0.3044, 0.6628], ["O", 0.9225, 0.6619, 0.7473], ["Ta", 0.2731, 0.2037, 0.83], ["O", 0.3454, 0.813, 0.9138], ["O", 0.8086, 0.3402, 0.8031], ["O", 0.8764, 0.8757, 0.7452], ["O", 0.6491, 0.7853, 0.8383], ["O", 0.1667, 0.2384, 0.801], ["Ta", 0.0554, 0.6681, 0.7191], ["O", 0.0477, 0.5288, 0.9607], ["O", 0.4885, 0.471, 0.6391], ["O", 0.5153, 0.9876, 0.6372], ["O", 0.1898, 0.513, 0.8008], ["O", 0.4444, 0.1246, 0.6786], ["O", 0.8352, 0.1486, 0.6378], ["O", 0.0615, 0.4642, 0.8509], ["Ta", 0.2421, 0.6406, 0.8324], ["O", 0.1588, 0.6585, 0.6849], ["O", 0.5691, 0.7574, 0.903], ["O", 0.6239, 0.5637, 0.8732], ["O", 0.3095, 0.5592, 0.7485], ["O", 0.8102, 0.9715, 0.876], ["Ta", 0.9883, 0.1697, 0.6566], ["O", 0.6343, 0.8325, 0.9607], ["Ta", 0.1819, 0.4175, 0.88], ["Ta", 0.5673, 0.3673, 0.8828], ["Ta", 0.9577, 0.8004, 0.9394], ["O", 0.9427, 0.6035, 0.827], ["O", 0.4267, 0.2737, 0.8046], ["O", 0.9023, 0.7901, 0.8602], ["Ta", 0.1778, 0.3726, 0.7751], ["O", 0.9997, 0.3324, 0.682], ["O", 0.6435, 0.4688, 0.6782], ["O", 0.4297, 0.8582, 0.6958], ["Ta", 0.1652, 0.519, 0.6638], ["Ta", 0.5988, 0.8312, 0.8035], ["O", 0.6529, 0.0241, 0.9124], ["O", 0.3528, 0.3681, 0.7629], ["O", 0.5685, 0.2185, 0.9053], ["Ta", 0.6592, 0.1912, 0.9373], ["O", 0.828, 0.653, 0.6374], ["Ta", 0.3868, 0.9453, 0.6651], ["Ta", 0.3657, 0.367, 0.9435], ["O", 0.7965, 0.173, 0.7284], ["O", 0.5149, 0.4071, 0.9182], ["Ta", 0.5207, 0.8448, 0.9328], ["O", 0.8002, 0.7844, 0.6875], ["Ta", 0.9803, 0.3004, 0.723], ["O", 0.8247, 0.1934, 0.9613], ["O", 0.2276, 0.8696, 0.6413], ["O", 0.2963, 0.6317, 0.6369], ["Ta", 0.8187, 0.1362, 0.8866], ["Ta", 0.812, 0.5031, 0.6574], ["Ta", 0.9421, 0.9089, 0.7081], ["O", 0.976, 0.0897, 0.6951], ["Ta", 0.8699, 0.411, 0.8381], ["O", 0.0142, 0.245, 0.8954], ["Ta", 0.3773, 0.4519, 0.7227], ["O", 0.1595, 0.3092, 0.732], ["O", 0.5844, 0.2392, 0.761], ["O", 0.134, 0.526, 0.9095], ["O", 0.1683, 0.009, 0.833], ["O", 0.3423, 0.193, 0.635], ["O", 0.9016, 0.5628, 0.6918], ["O", 0.5517, 0.4597, 0.7336], ["O", 0.3446, 0.7102, 0.9594], ["O", 0.4785, 0.5179, 0.9654], ["O", 0.9529, 0.8185, 0.7995], ["Lu", 0.7398, 0.1816, 0.772], ["O", 0.1817, 0.3364, 0.9613], ["O", 0.5264, 0.0134, 0.9581], ["O", 0.8396, 0.6592, 0.9629], ["O", 0.2771, 0.4943, 0.6891], ["O", 0.3666, 0.3244, 0.6923], ["O", 0.0772, 0.8542, 0.7061], ["O", 0.1369, 0.3335, 0.6382], ["O", 0.8273, 0.7871, 0.912], ["O", 0.6565, 0.3184, 0.9624], ["O", 0.5017, 0.6542, 0.7117], ["O", 0.6597, 0.3308, 0.6383], ["O", 0.2318, 0.7506, 0.7382], ["O", 0.1419, 0.812, 0.9609], ["Ta", 0.1772, 0.6908, 0.9329], ["Ta", 0.0294, 0.8006, 0.8352], ["O", 0.6336, 0.7915, 0.6382], ["O", 0.7036, 0.0189, 0.8004], ["O", 0.0139, 0.0367, 0.6378], ["O", 0.3232, 0.5946, 0.8619], ["O", 0.7338, 0.4056, 0.8627], ["Ta", 0.5372, 0.3696, 0.7701], ["Lu", 0.599, 0.652, 0.6687], ["Lu", 0.0131, 0.3445, 0.9394], ["O", 0.0121, 0.4781, 0.7305], ["O", 0.3417, 0.2047, 0.9607], ["O", 0.2828, 0.3977, 0.9091], ["O", 0.4081, 0.7694, 0.8136], ["O", 0.5178, 0.855, 0.7591], ["Ta", 0.7117, 0.7606, 0.8783], ["O", 0.0523, 0.7348, 0.913], ["O", 0.188, 0.7706, 0.8435], ["O", 0.0008, 0.9649, 0.9595], ["Ta", 0.4037, 0.7483, 0.731], ["O", 0.8084, 0.2144, 0.8532], ["O", 0.9834, 0.2839, 0.768], ["O", 0.4129, 0.2553, 0.8608], ["O", 0.6629, 0.7387, 0.7792], ["O", 0.7007, 0.5255, 0.7844], ["O", 0.2102, 0.3052, 0.8533]]}, "structure_after_r2scan": {"lattice_angstrom": [[9.567, 5.524, 0.0], [-9.567, 5.524, 0.0], [0.0, 0.0, 46.81]], "sites_fractional": [["Ga", 0.9972, 0.4985, 0.5994], ["Ga", 0.1739, 0.837, 0.6025], ["Ga", 0.9994, 0.9998, 0.5991], ["Ga", 0.1661, 0.3331, 0.5983], ["Ga", 0.332, 0.6642, 0.5986], ["Ga", 0.3321, 0.1674, 0.5971], ["Ga", 0.4983, 0.4955, 0.6], ["Ga", 0.6615, 0.8275, 0.6011], ["Ga", 0.5007, 0.9968, 0.5981], ["Ga", 0.6626, 0.3287, 0.5982], ["Ga", 0.8314, 0.6663, 0.5977], ["Ga", 0.8303, 0.1619, 0.5981], ["N", 0.1639, 0.6672, 0.5865], ["N", 0.3346, 0.0002, 0.5856], ["N", 0.1642, 0.1664, 0.5849], ["N", 0.3331, 0.4976, 0.5856], ["N", 0.4972, 0.8296, 0.5852], ["N", 0.5006, 0.3327, 0.5844], ["N", 0.6641, 0.6627, 0.5854], ["N", 0.8297, 0.9942, 0.5858], ["N", 0.6662, 0.1645, 0.5854], ["N", 0.8311, 0.4974, 0.5855], ["N", 0.0043, 0.834, 0.5875], ["N", 0.9975, 0.3322, 0.5855], ["Ga", 0.1662, 0.6674, 0.5445], ["Ga", 0.3332, 0.9994, 0.544], ["Ga", 0.1662, 0.1668, 0.5435], ["Ga", 0.3338, 0.4998, 0.544], ["Ga", 0.5, 0.8326, 0.5439], ["Ga", 0.5005, 0.3341, 0.5435], ["Ga", 0.6657, 0.6662, 0.5441], ["Ga", 0.8323, 0.9984, 0.5442], ["Ga", 0.6665, 0.1665, 0.5436], ["Ga", 0.8331, 0.4995, 0.5438], ["Ga", 0.0016, 0.8338, 0.5447], ["Ga", 0.9997, 0.3335, 0.5439], ["N", 0.0, 0.5, 0.5302], ["N", 0.1667, 0.8333, 0.5302], ["N", 0.0, 0.0, 0.5302], ["N", 0.1667, 0.3333, 0.5302], ["N", 0.3333, 0.6667, 0.5302], ["N", 0.3333, 0.1667, 0.5302], ["N", 0.5, 0.5, 0.5302], ["N", 0.6667, 0.8333, 0.5302], ["N", 0.5, 0.0, 0.5302], ["N", 0.6667, 0.3333, 0.5302], ["N", 0.8333, 0.6667, 0.5302], ["N", 0.8333, 0.1667, 0.5302], ["Ga", 0.0, 0.5, 0.4884], ["Ga", 0.1667, 0.8333, 0.4884], ["Ga", 0.0, 0.0, 0.4884], ["Ga", 0.1667, 0.3333, 0.4884], ["Ga", 0.3333, 0.6667, 0.4884], ["Ga", 0.3333, 0.1667, 0.4884], ["Ga", 0.5, 0.5, 0.4884], ["Ga", 0.6667, 0.8333, 0.4884], ["Ga", 0.5, 0.0, 0.4884], ["Ga", 0.6667, 0.3333, 0.4884], ["Ga", 0.8333, 0.6667, 0.4884], ["Ga", 0.8333, 0.1667, 0.4884], ["N", 0.1667, 0.6667, 0.4748], ["N", 0.3333, 1.0, 0.4748], ["N", 0.1667, 0.1667, 0.4748], ["N", 0.3333, 0.5, 0.4748], ["N", 0.5, 0.8333, 0.4748], ["N", 0.5, 0.3333, 0.4748], ["N", 0.6667, 0.6667, 0.4748], ["N", 0.8333, 1.0, 0.4748], ["N", 0.6667, 0.1667, 0.4748], ["N", 0.8333, 0.5, 0.4748], ["N", 0.0, 0.8333, 0.4748], ["N", 1.0, 0.3333, 0.4748], ["Ga", 0.1667, 0.6667, 0.4329], ["Ga", 0.3333, 1.0, 0.4329], ["Ga", 0.1667, 0.1667, 0.4329], ["Ga", 0.3333, 0.5, 0.4329], ["Ga", 0.5, 0.8333, 0.4329], ["Ga", 0.5, 0.3333, 0.4329], ["Ga", 0.6667, 0.6667, 0.4329], ["Ga", 0.8333, 1.0, 0.4329], ["Ga", 0.6667, 0.1667, 0.4329], ["Ga", 0.8333, 0.5, 0.4329], ["Ga", 0.0, 0.8333, 0.4329], ["Ga", 1.0, 0.3333, 0.4329], ["N", 0.0, 0.5, 0.4193], ["N", 0.1667, 0.8333, 0.4193], ["N", 0.0, 0.0, 0.4193], ["N", 0.1667, 0.3333, 0.4193], ["N", 0.3333, 0.6667, 0.4193], ["N", 0.3333, 0.1667, 0.4193], ["N", 0.5, 0.5, 0.4193], ["N", 0.6667, 0.8333, 0.4193], ["N", 0.5, 0.0, 0.4193], ["N", 0.6667, 0.3333, 0.4193], ["N", 0.8333, 0.6667, 0.4193], ["N", 0.8333, 0.1667, 0.4193], ["Ga", 0.0, 0.5, 0.3775], ["Ga", 0.1667, 0.8333, 0.3775], ["Ga", 0.0, 0.0, 0.3775], ["Ga", 0.1667, 0.3333, 0.3775], ["Ga", 0.3333, 0.6667, 0.3775], ["Ga", 0.3333, 0.1667, 0.3775], ["Ga", 0.5, 0.5, 0.3775], ["Ga", 0.6667, 0.8333, 0.3775], ["Ga", 0.5, 0.0, 0.3775], ["Ga", 0.6667, 0.3333, 0.3775], ["Ga", 0.8333, 0.6667, 0.3775], ["Ga", 0.8333, 0.1667, 0.3775], ["N", 0.1667, 0.6667, 0.3638], ["N", 0.3333, 1.0, 0.3638], ["N", 0.1667, 0.1667, 0.3638], ["N", 0.3333, 0.5, 0.3638], ["N", 0.5, 0.8333, 0.3638], ["N", 0.5, 0.3333, 0.3638], ["N", 0.6667, 0.6667, 0.3638], ["N", 0.8333, 1.0, 0.3638], ["N", 0.6667, 0.1667, 0.3638], ["N", 0.8333, 0.5, 0.3638], ["N", 0.0, 0.8333, 0.3638], ["N", 1.0, 0.3333, 0.3638], ["H", 0.3333, 1.0, 0.342], ["H", 0.1667, 0.1667, 0.342], ["H", 0.3333, 0.5, 0.342], ["H", 0.5, 0.8333, 0.342], ["H", 0.6667, 0.6667, 0.342], ["H", 0.6667, 0.1667, 0.342], ["H", 0.8333, 0.5, 0.342], ["H", 0.0, 0.8333, 0.342], ["H", 1.0, 0.3333, 0.342], ["Ga", 0.0069, 0.5072, 1.0], ["Ga", 0.1665, 0.8337, 0.0001], ["Ga", 0.0015, 0.9981, 0.9987], ["Ga", 0.1698, 0.3348, 0.0008], ["Ga", 0.3363, 0.6714, 0.999], ["Ga", 0.3353, 0.1707, 0.9996], ["Ga", 0.5013, 0.5055, 0.0035], ["Ga", 0.6659, 0.8348, 0.9994], ["Ga", 0.5027, 0.0016, 0.999], ["Ga", 0.6673, 0.3349, 0.0015], ["Ga", 0.8343, 0.6659, 0.0022], ["Ga", 0.8312, 0.1682, 0.0002], ["N", 0.1715, 0.6713, 0.0143], ["N", 0.3355, 0.003, 0.012], ["N", 0.1661, 0.1653, 0.0134], ["N", 0.3318, 0.5044, 0.0147], ["N", 0.5011, 0.8365, 0.0139], ["N", 0.5013, 0.3367, 0.0145], ["N", 0.6701, 0.6717, 0.0143], ["N", 0.8355, 0.0015, 0.0123], ["N", 0.665, 0.1665, 0.0145], ["N", 0.8367, 0.4996, 0.014], ["N", 0.0014, 0.8341, 0.0145], ["N", 0.0017, 0.3357, 0.0131], ["Ga", 0.1677, 0.6674, 0.0554], ["Ga", 0.334, 0.0004, 0.0547], ["Ga", 0.1662, 0.166, 0.0551], ["Ga", 0.3322, 0.5011, 0.0558], ["Ga", 0.4998, 0.8337, 0.0552], ["Ga", 0.4999, 0.3332, 0.0558], ["Ga", 0.6675, 0.6682, 0.0559], ["Ga", 0.8339, 0.0001, 0.0547], ["Ga", 0.6661, 0.1659, 0.0556], ["Ga", 0.8342, 0.4997, 0.0556], ["Ga", 0.0008, 0.8341, 0.0556], ["Ga", 0.0002, 0.3338, 0.0551], ["N", 0.0, 0.5, 0.0692], ["N", 0.1667, 0.8333, 0.0692], ["N", 0.0, 0.0, 0.0692], ["N", 0.1667, 0.3333, 0.0692], ["N", 0.3333, 0.6667, 0.0692], ["N", 0.3333, 0.1667, 0.0692], ["N", 0.5, 0.5, 0.0692], ["N", 0.6667, 0.8333, 0.0692], ["N", 0.5, 0.0, 0.0692], ["N", 0.6667, 0.3333, 0.0692], ["N", 0.8333, 0.6667, 0.0692], ["N", 0.8333, 0.1667, 0.0692], ["Ga", 0.0, 0.5, 0.111], ["Ga", 0.1667, 0.8333, 0.111], ["Ga", 0.0, 0.0, 0.111], ["Ga", 0.1667, 0.3333, 0.111], ["Ga", 0.3333, 0.6667, 0.111], ["Ga", 0.3333, 0.1667, 0.111], ["Ga", 0.5, 0.5, 0.111], ["Ga", 0.6667, 0.8333, 0.111], ["Ga", 0.5, 0.0, 0.111], ["Ga", 0.6667, 0.3333, 0.111], ["Ga", 0.8333, 0.6667, 0.111], ["Ga", 0.8333, 0.1667, 0.111], ["N", 0.1667, 0.6667, 0.1246], ["N", 0.3333, 1.0, 0.1246], ["N", 0.1667, 0.1667, 0.1246], ["N", 0.3333, 0.5, 0.1246], ["N", 0.5, 0.8333, 0.1246], ["N", 0.5, 0.3333, 0.1246], ["N", 0.6667, 0.6667, 0.1246], ["N", 0.8333, 1.0, 0.1246], ["N", 0.6667, 0.1667, 0.1246], ["N", 0.8333, 0.5, 0.1246], ["N", 0.0, 0.8333, 0.1246], ["N", 1.0, 0.3333, 0.1246], ["Ga", 0.1667, 0.6667, 0.1664], ["Ga", 0.3333, 1.0, 0.1664], ["Ga", 0.1667, 0.1667, 0.1664], ["Ga", 0.3333, 0.5, 0.1664], ["Ga", 0.5, 0.8333, 0.1664], ["Ga", 0.5, 0.3333, 0.1664], ["Ga", 0.6667, 0.6667, 0.1664], ["Ga", 0.8333, 1.0, 0.1664], ["Ga", 0.6667, 0.1667, 0.1664], ["Ga", 0.8333, 0.5, 0.1664], ["Ga", 0.0, 0.8333, 0.1664], ["Ga", 1.0, 0.3333, 0.1664], ["N", 0.0, 0.5, 0.1801], ["N", 0.1667, 0.8333, 0.1801], ["N", 0.0, 0.0, 0.1801], ["N", 0.1667, 0.3333, 0.1801], ["N", 0.3333, 0.6667, 0.1801], ["N", 0.3333, 0.1667, 0.1801], ["N", 0.5, 0.5, 0.1801], ["N", 0.6667, 0.8333, 0.1801], ["N", 0.5, 0.0, 0.1801], ["N", 0.6667, 0.3333, 0.1801], ["N", 0.8333, 0.6667, 0.1801], ["N", 0.8333, 0.1667, 0.1801], ["Ga", 0.0, 0.5, 0.2219], ["Ga", 0.1667, 0.8333, 0.2219], ["Ga", 0.0, 0.0, 0.2219], ["Ga", 0.1667, 0.3333, 0.2219], ["Ga", 0.3333, 0.6667, 0.2219], ["Ga", 0.3333, 0.1667, 0.2219], ["Ga", 0.5, 0.5, 0.2219], ["Ga", 0.6667, 0.8333, 0.2219], ["Ga", 0.5, 0.0, 0.2219], ["Ga", 0.6667, 0.3333, 0.2219], ["Ga", 0.8333, 0.6667, 0.2219], ["Ga", 0.8333, 0.1667, 0.2219], ["N", 0.1667, 0.6667, 0.2356], ["N", 0.3333, 1.0, 0.2356], ["N", 0.1667, 0.1667, 0.2356], ["N", 0.3333, 0.5, 0.2356], ["N", 0.5, 0.8333, 0.2356], ["N", 0.5, 0.3333, 0.2356], ["N", 0.6667, 0.6667, 0.2356], ["N", 0.8333, 1.0, 0.2356], ["N", 0.6667, 0.1667, 0.2356], ["N", 0.8333, 0.5, 0.2356], ["N", 0.0, 0.8333, 0.2356], ["N", 1.0, 0.3333, 0.2356], ["H", 0.3333, 1.0, 0.2574], ["H", 0.1667, 0.1667, 0.2574], ["H", 0.3333, 0.5, 0.2574], ["H", 0.5, 0.8333, 0.2574], ["H", 0.6667, 0.6667, 0.2574], ["H", 0.6667, 0.1667, 0.2574], ["H", 0.8333, 0.5, 0.2574], ["H", 0.0, 0.8333, 0.2574], ["H", 1.0, 0.3333, 0.2574], ["O", 0.9762, 0.4919, 0.6397], ["O", 0.8237, 0.285, 0.913], ["Ta", 0.8159, 0.7074, 0.772], ["Ta", 0.4708, 0.3022, 0.663], ["O", 0.9227, 0.6552, 0.7486], ["Ta", 0.267, 0.1986, 0.8304], ["O", 0.3463, 0.8137, 0.9141], ["O", 0.8098, 0.3324, 0.8023], ["O", 0.8685, 0.8647, 0.7446], ["O", 0.6452, 0.7808, 0.8395], ["O", 0.1625, 0.2294, 0.8002], ["Ta", 0.0532, 0.6634, 0.7198], ["O", 0.0488, 0.5279, 0.9611], ["O", 0.4891, 0.4697, 0.6391], ["O", 0.5136, 0.9858, 0.6374], ["O", 0.1808, 0.501, 0.8003], ["O", 0.4435, 0.1219, 0.6787], ["O", 0.8352, 0.149, 0.6379], ["O", 0.0571, 0.4605, 0.8515], ["Ta", 0.234, 0.6321, 0.8316], ["O", 0.1565, 0.6547, 0.6852], ["O", 0.5678, 0.7535, 0.9035], ["O", 0.6245, 0.5595, 0.8741], ["O", 0.3113, 0.5575, 0.7487], ["O", 0.8096, 0.9673, 0.8772], ["Ta", 0.9871, 0.169, 0.6569], ["O", 0.6355, 0.8327, 0.9609], ["Ta", 0.1812, 0.4155, 0.88], ["Ta", 0.5622, 0.3605, 0.8829], ["Ta", 0.9583, 0.7977, 0.9396], ["O", 0.9378, 0.5966, 0.8276], ["O", 0.425, 0.2743, 0.806], ["O", 0.8991, 0.7866, 0.8601], ["Ta", 0.1735, 0.3636, 0.7746], ["O", 0.002, 0.3334, 0.6819], ["O", 0.6429, 0.467, 0.6785], ["O", 0.4293, 0.8537, 0.6955], ["Ta", 0.1666, 0.5175, 0.6641], ["Ta", 0.5957, 0.8249, 0.8046], ["O", 0.6536, 0.0216, 0.9131], ["O", 0.3509, 0.3632, 0.7631], ["O", 0.5655, 0.2135, 0.9055], ["Ta", 0.6582, 0.1885, 0.9374], ["O", 0.8257, 0.65, 0.6375], ["Ta", 0.3845, 0.9417, 0.6652], ["Ta", 0.3673, 0.3664, 0.9431], ["O", 0.7898, 0.1711, 0.7275], ["O", 0.52, 0.4061, 0.919], ["Ta", 0.5208, 0.8428, 0.933], ["O", 0.7986, 0.7821, 0.687], ["Ta", 0.976, 0.2935, 0.7228], ["O", 0.8245, 0.1911, 0.9615], ["O", 0.2256, 0.869, 0.6414], ["O", 0.2953, 0.632, 0.6369], ["Ta", 0.8204, 0.1334, 0.887], ["Ta", 0.8115, 0.5014, 0.6577], ["Ta", 0.9391, 0.906, 0.7079], ["O", 0.9724, 0.0896, 0.6959], ["Ta", 0.8649, 0.4026, 0.8376], ["O", 0.0153, 0.2423, 0.8962], ["Ta", 0.3798, 0.4512, 0.7231], ["O", 0.1605, 0.3096, 0.7315], ["O", 0.5765, 0.2298, 0.7621], ["O", 0.1373, 0.5243, 0.9099], ["O", 0.163, 0.0039, 0.8333], ["O", 0.341, 0.1917, 0.6354], ["O", 0.8998, 0.5617, 0.6921], ["O", 0.554, 0.4596, 0.7349], ["O", 0.3453, 0.7084, 0.9596], ["O", 0.4768, 0.5173, 0.9652], ["O", 0.9459, 0.8117, 0.7994], ["Lu", 0.733, 0.1701, 0.7716], ["O", 0.1818, 0.3356, 0.961], ["O", 0.5259, 0.0122, 0.9585], ["O", 0.8405, 0.6566, 0.963], ["O", 0.2825, 0.4957, 0.6889], ["O", 0.3679, 0.3215, 0.6929], ["O", 0.0725, 0.8488, 0.7071], ["O", 0.1367, 0.3323, 0.6383], ["O", 0.8265, 0.7824, 0.9124], ["O", 0.6574, 0.3162, 0.9625], ["O", 0.5047, 0.6526, 0.7124], ["O", 0.6582, 0.3288, 0.6384], ["O", 0.2302, 0.7463, 0.7384], ["O", 0.1432, 0.8113, 0.9609], ["Ta", 0.1784, 0.6896, 0.933], ["Ta", 0.0249, 0.7955, 0.8349], ["O", 0.6336, 0.7926, 0.6382], ["O", 0.6993, 0.0132, 0.8016], ["O", 0.0137, 0.0368, 0.6381], ["O", 0.3189, 0.59, 0.8611], ["O", 0.7203, 0.3903, 0.8605], ["Ta", 0.5341, 0.3638, 0.7711], ["Lu", 0.5969, 0.651, 0.6685], ["Lu", 0.0119, 0.3429, 0.9395], ["O", 0.0103, 0.4722, 0.7308], ["O", 0.3423, 0.2048, 0.9608], ["O", 0.287, 0.3955, 0.908], ["O", 0.4028, 0.7561, 0.8127], ["O", 0.5193, 0.8585, 0.7584], ["Ta", 0.7107, 0.7558, 0.879], ["O", 0.051, 0.7299, 0.9132], ["O", 0.1862, 0.7671, 0.842], ["O", 0.0002, 0.9619, 0.9598], ["Ta", 0.4042, 0.7466, 0.7311], ["O", 0.811, 0.2103, 0.8533], ["O", 0.9779, 0.2669, 0.7669], ["O", 0.4021, 0.2499, 0.8623], ["O", 0.6563, 0.7305, 0.7802], ["O", 0.698, 0.5184, 0.7857], ["O", 0.2021, 0.3007, 0.8525]]}, "definitions": "The barrier for holes is the channel's valence edge less the insulator's, and that for electrons is the insulator's conduction edge less the channel's. By our own rule, the glass's valence edge passes over one filled level for every 20 anions, which in oxides usually puts it 0.2 to 0.7 eV under the highest, and with nitrogen can put it further. Its conduction edge passes over up to as many empty levels that are spread over fewer than ten atoms.", "run_times": ["r²SCAN and HSE06 on the channel's crystal (4 atoms): 11 s on 16 vCPUs (Intel Xeon).", "melt, quench and vibrations of the glass with PET-MAD, 6 runs (102 atoms): 1,848 to 4,160 s each on 4 vCPUs (AMD EPYC).", "r²SCAN relaxation of the glass in the DFT code, 6 runs (102 atoms): 271 to 751 s each on 16 vCPUs (Intel Xeon).", "levels of the glass in the DFT code, once with HSE06 and twice with dielectric-dependent PBE0, 6 runs (102 atoms): 366 to 1,119 s each on 16 vCPUs (Intel Xeon).", "melt and quench of the insulator on the channel with PET-MAD, 10 runs (279 atoms): 1,160 to 2,276 s each on 16 vCPUs (AMD EPYC).", "r²SCAN relaxation of the stack in the DFT code, 10 runs (369 atoms): 397 to 1,451 s each on 16 vCPUs (Intel Xeon)."]}